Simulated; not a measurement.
{"formula": "Cr2O3", "space_group": "R-3c", "property": "band gap", "method": {"name": "HSE06, without phonons or spin–orbit coupling", "program": "dft", "known_error": "In our tests on 44 magnetic insulators of 3d metals, HSE06 missed the measured gap, mostly an edge of absorption, by 0.7 eV on average, and was usually too wide."}, "notes": ["HSE06's band edges were sought on its k-mesh, at points where the ground state's bands lie at or near their edges, and where its own levels pointed to a narrower gap. So a place that symmetry doesn't fix is usually taken from those bands, and is only rough.", "Excitations within a partly filled d shell can absorb light far below this gap.", "Coordinates of k are in the reciprocal axes of the conventional cell.", "The remaining notes are on the crystal's structure and ground state.", "r²SCAN+U can choose the wrong magnetic order, or give one to a crystal that really has none."], "structure": {"cell": {"a": 4.966, "c": 13.635}, "sites": [["Cr", "12c", 0, 0, 0.1525], ["O", "18e", 0.3057, 0, 0.25]], "relaxed_in": "r²SCAN+U (U = 1 eV on Cr)", "starting_structure": "a measured one from the Crystallography Open Database"}, "values": {"band_gap_eV": 4.52, "gap_type": "indirect", "valence_top_at": "near k = (0.17, 0.17, 0)", "conduction_bottom_at": "near k = (0, 0.37, 0.67)", "least_direct_gap_eV": 4.56, "least_direct_gap_at": "zone-boundary point k = (0, 0.5, 1)", "sizes_of_the_largest_moments_within_atomic_spheres_μB": {"Cr": 2.43}}, "measured": ["The measured band gap is 3.4 eV, at an unstated temperature, taken here to be of the form with space group R-3c (quoted by Jana and Śmiga, arXiv:2611.38481, 2026).", "A measured gap includes the effects of vibrations and of spin–orbit coupling, which usually narrow it, and an optical one is lower again by the exciton's binding. Where the gap is indirect, a value that isn't said to be direct or indirect may be the lowest direct gap.", "Measured: band gap 3.3 eV (crystalline).", "Measured: band gap 3.5 eV (eskolaite).", "Measured: ordered moment 2.8 μB (corundum, for Cr, neutron diffraction).", "Measured: ordered moment 2.48 μB (for Cr, by spherical neutron polarimetry).", "Measured: ordered moment 2.8 μB (for Cr, 4.2 K).", "Measured on Cr2O3 (corundum, R-3c): smallest direct gap 3.2 eV (film, 300 K, UV-Vis-IR absorption)."], "ground_state": {"method": "r²SCAN+U", "program": "dft", "energy_above_hull_meV_per_atom": 0, "band_gap_eV": 3.03, "magnetic_order": "antiferromagnetic"}, "run_times": {"this_property": ["HSE06 single point with band energies (10 atoms, 4×4×4 k-mesh, bands at 3 k-points, spin-polarised): 28 s on 16 vCPUs (Intel Xeon)."]}}